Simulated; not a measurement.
{"formula": "La2Pd5Si", "space_group": "I4mm", "property": "electric field gradients and quadrupole couplings", "method": {"name": "r²SCAN", "program": "our DFT code", "known_error": "In our tests on 74 crystals, 83 quadrupole couplings of various elements lay typically 10% from the measured ones, and within 25% four times in five, though small ones can be far off."}, "notes": ["The gradients are for atoms at rest. Vzz is the tensor's principal value of largest size. A coupling is the size of eQVzz/h, for the isotope's tabulated quadrupole moment Q (Stone, IAEA, INDC(NDS)-0833, 2021). A site's number counts its element's sites in the structure's order."], "caution": "Some of these results are doubtful; see the notes after them.", "values": {"sites": {"La": {"Vzz_1e21_V_per_m2": 12.0, "asymmetry": 0.25, "Vzz_axis": "at right angles to c", "isotope": "139La", "quadrupole_coupling_size_MHz": 59.8, "highest_NQR_line_MHz": 12.7}, "Pd1": {"Vzz_1e21_V_per_m2": -13.3, "asymmetry": 0.0, "isotope": "105Pd", "quadrupole_coupling_size_MHz": 213, "highest_NQR_line_MHz": 63.9}, "Pd2": {"Vzz_1e21_V_per_m2": -11.4, "asymmetry": 0.56, "isotope": "105Pd", "quadrupole_coupling_size_MHz": 181, "highest_NQR_line_MHz": 51.6}, "Si": {"Vzz_1e21_V_per_m2": 2.86, "asymmetry": 0.0}}}, "structure": {"cell": {"a": 6.108, "c": 8.905}, "sites": [["La", "4b", 0, 0.5, 0], ["Pd", "2a", 0, 0, 0.0325], ["Pd", "8c", 0.2273, 0.2273, 0.2528], ["Si", "2a", 0, 0, 0.7622]], "relaxed_in": "r²SCAN", "starting_structure": "a calculated one from the Alexandria database"}, "ground_state": {"method": "r²SCAN", "program": "our DFT code", "energy_above_hull_meV_per_atom": 78, "magnetic_order": "none"}, "notes_on_the_results": {"notes": ["The gradient at Pd1 and Pd2 is what is left of large parts that cancel. In our repeats of gradients over 0.3 × 10²¹ V/m² that passed our other checks, our DFT code's and VASP's sizes differed by over a quarter at 3 of 36 sites of Pd and 12 of 55 of Pt.", "At Pd1, Pd2 and Si, a coarser mesh of k-points may change the gradient by up to a quarter, or by 0.04 × 10²¹ V/m² where it is small."]}, "run_times": {"this_property": ["Our DFT code, r²SCAN single point with electric field gradients (8 atoms, 2,400 k-points): 11 s on 16 vCPUs (AMD EPYC).", "Our DFT code, r²SCAN single point with electric field gradients (8 atoms, 1,152 k-points): 53 s on 4 vCPUs (Intel Xeon).", "Together these used 6.5 vCPU-minutes."]}}